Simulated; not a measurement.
{"formula": "Mn2FeIr", "space_group": "I4/mmm", "property": "magnetocrystalline anisotropy and orbital moments", "method": {"name": "r²SCAN with spin–orbit coupling, in the projected form, by second variation, summed by tetrahedra", "program": "dft", "known_error": "On 20 ferromagnetic metals in our tests, given their measured structures and orders, it had the measured easy direction for 16 and the anisotropy constant within a factor of two for 10, but another order can reverse its sign. r²SCAN has no unique form for spins that can tilt. On 60 random magnets with small cells, in the DFT code but with smearing, older PAW data and coarser k-meshes, the spin–orbit part in its multicollinear form, which we trust less, differed from the projected form's by a median of 21%, and had the other sign for 6. In the projected form, second variation came within 10% of self-consistent runs for 56 of the 58 of those that had both."}, "notes": ["With so heavy an element, second variation can be a third off a self-consistent result.", "The anisotropy is for 0 K, and includes the dipolar energy. We haven't tested the orbital moments against measurements.", "The remaining notes are on the crystal's structure and ground state.", "r²SCAN can give a metal moments that are too large, or that the real one lacks, and can choose the wrong order.", "r²SCAN's large moments on Mn made several metals' volumes over 5% too large in our tests."], "caution": "The crystal's structure or ground state is in some doubt; see the notes after the results.", "structure": {"cell": {"a": 3.748, "c": 7.518}, "sites": [["Mn", "4d", 0, 0.5, 0.25], ["Fe", "2a", 0, 0, 0], ["Ir", "2b", 0, 0, 0.5]], "relaxed_in": "r²SCAN", "starting_structure": "a calculated one from the Alexandria database"}, "values": {"anisotropy_constant_MJ_per_m3": 4.02, "anisotropy_energy_meV_per_magnetic_atom": 0.44, "easy_axis": "a", "hard_axis": "b", "direction_is_clear_of_the_k_point_error": true, "orbital_moments_μB": {"spins along a": {"Mn": 0.044, "Fe": 0.064, "Ir": 0.036}, "spins along c": {"Mn": 0.023, "Fe": 0.072, "Ir": 0.003}}}, "ground_state": {"method": "r²SCAN", "program": "dft", "energy_above_hull_meV_per_atom": null, "magnetic_order": "antiferromagnetic"}, "notes_on_the_results": {"notes": ["In the calculated order, spins are opposed in all of the Mn–Mn pairs at 2.65 Å and in half of the Fe–Mn pairs at 2.65 Å. The real crystal's pattern can be another.", "Spin–orbit coupling is added to the collinear state by second variation. In r²SCAN the spin moments within atomic spheres are Mn ±3.54, Fe ±2.58, Ir ±0.12 μB. The magnetic atoms are taken to be those of Mn and Fe.", "The easiest direction is a. Spins along c cost 0.44 meV per magnetic atom more, and along b, the hardest, 1.37. The barrier between the first two is K = 4.02 MJ/m³, to within about 0.22 from the k-points and how they are summed. The order has less symmetry than the crystal, and these directions are for one of its domains.", "In meV per magnetic atom, the energy along c less that along a is made of +0.50 from spin–orbit coupling in second variation with smearing, +0.02 from removing the smearing and −0.08 from the dipolar fields between the atoms (without a sample's shape). Half the change in each element's spin–orbit energy is Mn +0.18, Fe +0.07, Ir +0.35. That splits what two elements cause together equally between them, and would add up to the first part if second order were exact.", "Orbital moments are means over a site's atoms, projected on orthogonalised (Löwdin) atomic orbitals, in second variation, and positive where parallel to the atom's spin.", "The dipolar part is summed over the spin density of the run without spin–orbit coupling. It leaves out each atom's field on itself, taking an atom to be all the points that lie nearest to it.", "In its projected form, r²SCAN sees the spin density only along the direction that is being tested, so a tilt of the spins away from that direction has no exchange field.", "The finest k-mesh has 13,230 points. The directions' energies are summed on it by tetrahedra, which have no smearing but converge more slowly with the k-mesh. The density, the spin and orbital moments and the elements' shares have a Gaussian smearing of 0.1 eV. The PAW data and the cutoff, of 627 eV, are the defaults of the DFT code.", "The remaining notes are on the crystal's structure and ground state.", "In its magnetic order, a distortion strains the crystal by up to 0.9% and shifts atoms by up to 0.01 Å, which is averaged out in the structure that is given.", "The energy above the hull isn't given."]}, "run_times": {"this_property": ["r²SCAN single point (8 atoms, 490 k-points, spin-polarised): 48 s on 4 vCPUs (Intel Xeon).", "NumPy and SciPy, dipolar sum over the spin density: 5 s on 4 vCPUs (Intel Xeon).", "r²SCAN single point with force-theorem magnetic anisotropy, continued from the converged state, 2 runs (8 atoms, 490 k-points, spin-polarised): 14 min (3,920-point k-mesh for the non-self-consistent bands) and 29 min (13,230-point k-mesh for the non-self-consistent bands) on 4 vCPUs (Intel Xeon).", "Together these used 2.9 vCPU-hours."]}}